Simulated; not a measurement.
{"material": "amorphous Si₀.₉Ti₀.₁O₁.₂₂N₀.₅₂ on 4H-SiC", "family": "amorphous insulators on GaN and silicon carbide", "design": {"channel": "4H-SiC", "host": "Si", "guest": "Ti", "share": 0.1, "nitrogen": 0.3}, "what": "one periodic stack of amorphous Si₀.₉Ti₀.₁O₁.₂₂N₀.₅₂ and 4H-SiC(0001), with two interfaces", "formula": "Ti4C120H24N24O56Si156", "method": "Quenched from the melt with the learned potential PET-MAD, and partly relaxed in r²SCAN with the channel's inner planes held. The barriers use this stack's line-up, HSE06 edges for the channel, and dielectric-dependent PBE0 edges for the vibrating glass. The channel is two mirrored halves, whose backs are capped with hydrogen and face each other across a gap.", "check_against_measurements": {"summary": "Barriers for holes were compared with 18 photoemission values from three groups, mostly of simple oxides on GaN. A change of insulator within one group's values was 0.63 eV off, against 1.03 eV for predicting no change, but among the metal oxides alone it was hardly better than predicting no change. Barriers for electrons failed the same check (1.6 eV off, no better than no change), and oxynitrides, the interface's own dipole and the other properties are unchecked.", "properties": {"barrier for holes": {"bar": "missed, with an error in a change of 0.63 eV, where 0.5 was allowed and predicting no change gives 1.03", "least_change_taken_as_resolved": "0.65 eV"}}, "failed": {"barrier for electrons": "an error in a change of 1.63 eV, against a bar of 0.50 and 1.60 for predicting no change"}}, "known_limit": "Against 12 measured cases on GaN and SiC, ten of this method's conduction edges were within about 0.8 eV, as often high as low. MgO's was about 3 eV too low, and that of an oxide of Al and Ti 1.5 eV too high. So a change in the barrier for electrons between insulators was no better than predicting none.", "caveats": ["By our own rule, a cell is partly crystallised if its cations' strongest Bragg peak is over half a perfect crystal's. Glassy ones have 0.15 to 0.4 of it, and some lie between.", "The hybrid's gaps of these glasses can miss those of real films by about 2 eV either way. Silica's is 9.9 eV against a measured 8.9 (Afanas'ev and Stesmans, 2000), and MgO's barriers on GaN are 2.3 eV for holes and 0.1 for electrons, against a measured 1.2 and 2.8 (Supardan and colleagues, 2019)."], "against_photoemission": "This very pair wasn't compared. In the check's SiO₂ on 4H-SiC, the insulator's conduction edge over the channel's valence edge is 0.13 eV above one group's measured value, and the barrier for holes is 0.88 eV above one group's measured value. Nitrogen moves the valence edge, and this design may miss by another amount.", "quench_ps": 13.8, "partly_crystallised": false, "strongest_bragg_peak_of_the_cations": 0.289, "barriers_ev": {"electrons": 1.979, "holes": 1.222}, "r2scan_gap_at_one_k_point_ev": 2.067, "largest_force_left_ev_angstrom": 0.1, "structure_from_learned_potential": {"lattice_angstrom": [[9.228, 5.328, 0.0], [-9.228, 5.328, 0.0], [0.0, 0.0, 46.557]], "sites_fractional": [["Si", 0.0039, 0.5081, 0.5883], ["Si", 0.171, 0.8342, 0.5895], ["Si", 0.002, 0.0006, 0.589], ["Si", 0.1724, 0.3427, 0.588], ["Si", 0.3406, 0.6718, 0.5859], ["Si", 0.3383, 0.1617, 0.5891], ["Si", 0.4948, 0.4962, 0.5894], ["Si", 0.6705, 0.8379, 0.5862], ["Si", 0.5016, 0.0005, 0.5883], ["Si", 0.6688, 0.336, 0.5891], ["Si", 0.827, 0.6634, 0.5881], ["Si", 0.8444, 0.1715, 0.5893], ["C", 0.171, 0.6699, 0.5747], ["C", 0.3344, 0.998, 0.5742], ["C", 0.1711, 0.1702, 0.5768], ["C", 0.3362, 0.5022, 0.5743], ["C", 0.5048, 0.8386, 0.573], ["C", 0.5005, 0.3324, 0.5754], ["C", 0.6624, 0.665, 0.5749], ["C", 0.8387, 0.0031, 0.5745], ["C", 0.6719, 0.1693, 0.5772], ["C", 0.8342, 0.5008, 0.5748], ["C", 1.0, 0.8316, 0.5768], ["C", 0.0052, 0.3405, 0.5752], ["Si", 0.1672, 0.6675, 0.5343], ["Si", 0.3333, 0.9992, 0.5342], ["Si", 0.1676, 0.1674, 0.5351], ["Si", 0.334, 0.5, 0.534], ["Si", 0.5006, 0.8346, 0.5335], ["Si", 0.4999, 0.333, 0.5348], ["Si", 0.6653, 0.6658, 0.5344], ["Si", 0.8344, 0.0008, 0.5343], ["Si", 0.6676, 0.1672, 0.5353], ["Si", 0.8333, 0.4999, 0.5344], ["Si", 0.9999, 0.8329, 0.5351], ["Si", 0.0008, 0.3347, 0.5345], ["C", 0.1667, 0.5, 0.5211], ["C", 0.3333, 0.8333, 0.5211], ["C", 0.1667, 1.0, 0.5211], ["C", 0.3333, 0.3333, 0.5211], ["C", 0.5, 0.6667, 0.5211], ["C", 0.5, 0.1667, 0.5211], ["C", 0.6667, 0.5, 0.5211], ["C", 0.8333, 0.8333, 0.5211], ["C", 0.6667, 1.0, 0.5211], ["C", 0.8333, 0.3333, 0.5211], ["C", 0.0, 0.6667, 0.5211], ["C", 0.0, 0.1667, 0.5211], ["Si", 0.1667, 0.5, 0.4805], ["Si", 0.3333, 0.8333, 0.4805], ["Si", 0.1667, 1.0, 0.4805], ["Si", 0.3333, 0.3333, 0.4805], ["Si", 0.5, 0.6667, 0.4805], ["Si", 0.5, 0.1667, 0.4805], ["Si", 0.6667, 0.5, 0.4805], ["Si", 0.8333, 0.8333, 0.4805], ["Si", 0.6667, 1.0, 0.4805], ["Si", 0.8333, 0.3333, 0.4805], ["Si", 0.0, 0.6667, 0.4805], ["Si", 0.0, 0.1667, 0.4805], ["C", 0.1667, 0.6667, 0.4669], ["C", 0.3333, 0.0, 0.4669], ["C", 0.1667, 0.1667, 0.4669], ["C", 0.3333, 0.5, 0.4669], ["C", 0.5, 0.8333, 0.4669], ["C", 0.5, 0.3333, 0.4669], ["C", 0.6667, 0.6667, 0.4669], ["C", 0.8333, 0.0, 0.4669], ["C", 0.6667, 0.1667, 0.4669], ["C", 0.8333, 0.5, 0.4669], ["C", 0.0, 0.8333, 0.4669], ["C", 0.0, 0.3333, 0.4669], ["Si", 0.1667, 0.6667, 0.4264], ["Si", 0.3333, 0.0, 0.4264], ["Si", 0.1667, 0.1667, 0.4264], ["Si", 0.3333, 0.5, 0.4264], ["Si", 0.5, 0.8333, 0.4264], ["Si", 0.5, 0.3333, 0.4264], ["Si", 0.6667, 0.6667, 0.4264], ["Si", 0.8333, 0.0, 0.4264], ["Si", 0.6667, 0.1667, 0.4264], ["Si", 0.8333, 0.5, 0.4264], ["Si", 0.0, 0.8333, 0.4264], ["Si", 0.0, 0.3333, 0.4264], ["C", 1.0, 0.5, 0.413], ["C", 0.1667, 0.8333, 0.413], ["C", 0.0, 0.0, 0.413], ["C", 0.1667, 0.3333, 0.413], ["C", 0.3333, 0.6667, 0.413], ["C", 0.3333, 0.1667, 0.413], ["C", 0.5, 0.5, 0.413], ["C", 0.6667, 0.8333, 0.413], ["C", 0.5, 1.0, 0.413], ["C", 0.6667, 0.3333, 0.413], ["C", 0.8333, 0.6667, 0.413], ["C", 0.8333, 0.1667, 0.413], ["Si", 1.0, 0.5, 0.3723], ["Si", 0.1667, 0.8333, 0.3723], ["Si", 0.0, 0.0, 0.3723], ["Si", 0.1667, 0.3333, 0.3723], ["Si", 0.3333, 0.6667, 0.3723], ["Si", 0.3333, 0.1667, 0.3723], ["Si", 0.5, 0.5, 0.3723], ["Si", 0.6667, 0.8333, 0.3723], ["Si", 0.5, 1.0, 0.3723], ["Si", 0.6667, 0.3333, 0.3723], ["Si", 0.8333, 0.6667, 0.3723], ["Si", 0.8333, 0.1667, 0.3723], ["C", 0.1667, 0.6667, 0.3587], ["C", 0.3333, 0.0, 0.3587], ["C", 0.1667, 0.1667, 0.3587], ["C", 0.3333, 0.5, 0.3587], ["C", 0.5, 0.8333, 0.3587], ["C", 0.5, 0.3333, 0.3587], ["C", 0.6667, 0.6667, 0.3587], ["C", 0.8333, 0.0, 0.3587], ["C", 0.6667, 0.1667, 0.3587], ["C", 0.8333, 0.5, 0.3587], ["C", 0.0, 0.8333, 0.3587], ["C", 0.0, 0.3333, 0.3587], ["H", 0.1667, 0.6667, 0.3358], ["H", 0.3333, 0.0, 0.3358], ["H", 0.1667, 0.1667, 0.3358], ["H", 0.3333, 0.5, 0.3358], ["H", 0.5, 0.8333, 0.3358], ["H", 0.5, 0.3333, 0.3358], ["H", 0.6667, 0.6667, 0.3358], ["H", 0.8333, 0.0, 0.3358], ["H", 0.6667, 0.1667, 0.3358], ["H", 0.8333, 0.5, 0.3358], ["H", 0.0, 0.8333, 0.3358], ["H", 0.0, 0.3333, 0.3358], ["Si", 0.0008, 0.5014, 0.0012], ["Si", 0.1637, 0.8332, 0.0008], ["Si", 0.001, 0.007, 0.0029], ["Si", 0.1654, 0.3377, 0.0019], ["Si", 0.3327, 0.6674, 0.0027], ["Si", 0.3301, 0.17, 0.9994], ["Si", 0.4974, 0.4994, 0.9993], ["Si", 0.6591, 0.8293, 0.0013], ["Si", 0.4942, 0.9965, 0.9996], ["Si", 0.6642, 0.3337, 0.9941], ["Si", 0.8368, 0.6809, 0.9965], ["Si", 0.8366, 0.1688, 0.0006], ["C", 0.1659, 0.668, 0.0148], ["C", 0.3311, 0.0021, 0.0129], ["C", 0.1669, 0.1721, 0.0149], ["C", 0.3343, 0.5024, 0.015], ["C", 0.4974, 0.835, 0.0147], ["C", 0.5018, 0.3344, 0.0118], ["C", 0.6667, 0.6659, 0.0126], ["C", 0.8278, 0.9981, 0.014], ["C", 0.6646, 0.1677, 0.0104], ["C", 0.8312, 0.5045, 0.0092], ["C", 0.0003, 0.837, 0.0138], ["C", 0.9985, 0.3354, 0.015], ["Si", 0.1666, 0.6668, 0.0548], ["Si", 0.333, 0.0007, 0.0539], ["Si", 0.1673, 0.168, 0.0548], ["Si", 0.3339, 0.5004, 0.0548], ["Si", 0.4996, 0.8338, 0.0548], ["Si", 0.5012, 0.3338, 0.0531], ["Si", 0.6671, 0.666, 0.0537], ["Si", 0.8319, 0.9995, 0.0545], ["Si", 0.6659, 0.1675, 0.053], ["Si", 0.8317, 0.5007, 0.0526], ["Si", 0.9999, 0.8333, 0.0543], ["Si", 1.0, 0.3337, 0.0548], ["C", 0.1667, 0.5, 0.0675], ["C", 0.3333, 0.8333, 0.0675], ["C", 0.1667, 1.0, 0.0675], ["C", 0.3333, 0.3333, 0.0675], ["C", 0.5, 0.6667, 0.0675], ["C", 0.5, 0.1667, 0.0675], ["C", 0.6667, 0.5, 0.0675], ["C", 0.8333, 0.8333, 0.0675], ["C", 0.6667, 1.0, 0.0675], ["C", 0.8333, 0.3333, 0.0675], ["C", 0.0, 0.6667, 0.0675], ["C", 0.0, 0.1667, 0.0675], ["Si", 0.1667, 0.5, 0.1082], ["Si", 0.3333, 0.8333, 0.1082], ["Si", 0.1667, 1.0, 0.1082], ["Si", 0.3333, 0.3333, 0.1082], ["Si", 0.5, 0.6667, 0.1082], ["Si", 0.5, 0.1667, 0.1082], ["Si", 0.6667, 0.5, 0.1082], ["Si", 0.8333, 0.8333, 0.1082], ["Si", 0.6667, 1.0, 0.1082], ["Si", 0.8333, 0.3333, 0.1082], ["Si", 0.0, 0.6667, 0.1082], ["Si", 0.0, 0.1667, 0.1082], ["C", 0.1667, 0.6667, 0.1217], ["C", 0.3333, 0.0, 0.1217], ["C", 0.1667, 0.1667, 0.1217], ["C", 0.3333, 0.5, 0.1217], ["C", 0.5, 0.8333, 0.1217], ["C", 0.5, 0.3333, 0.1217], ["C", 0.6667, 0.6667, 0.1217], ["C", 0.8333, 0.0, 0.1217], ["C", 0.6667, 0.1667, 0.1217], ["C", 0.8333, 0.5, 0.1217], ["C", 0.0, 0.8333, 0.1217], ["C", 0.0, 0.3333, 0.1217], ["Si", 0.1667, 0.6667, 0.1623], ["Si", 0.3333, 0.0, 0.1623], ["Si", 0.1667, 0.1667, 0.1623], ["Si", 0.3333, 0.5, 0.1623], ["Si", 0.5, 0.8333, 0.1623], ["Si", 0.5, 0.3333, 0.1623], ["Si", 0.6667, 0.6667, 0.1623], ["Si", 0.8333, 0.0, 0.1623], ["Si", 0.6667, 0.1667, 0.1623], ["Si", 0.8333, 0.5, 0.1623], ["Si", 0.0, 0.8333, 0.1623], ["Si", 0.0, 0.3333, 0.1623], ["C", 1.0, 0.5, 0.1756], ["C", 0.1667, 0.8333, 0.1756], ["C", 0.0, 0.0, 0.1756], ["C", 0.1667, 0.3333, 0.1756], ["C", 0.3333, 0.6667, 0.1756], ["C", 0.3333, 0.1667, 0.1756], ["C", 0.5, 0.5, 0.1756], ["C", 0.6667, 0.8333, 0.1756], ["C", 0.5, 1.0, 0.1756], ["C", 0.6667, 0.3333, 0.1756], ["C", 0.8333, 0.6667, 0.1756], ["C", 0.8333, 0.1667, 0.1756], ["Si", 1.0, 0.5, 0.2163], ["Si", 0.1667, 0.8333, 0.2163], ["Si", 0.0, 0.0, 0.2163], ["Si", 0.1667, 0.3333, 0.2163], ["Si", 0.3333, 0.6667, 0.2163], ["Si", 0.3333, 0.1667, 0.2163], ["Si", 0.5, 0.5, 0.2163], ["Si", 0.6667, 0.8333, 0.2163], ["Si", 0.5, 1.0, 0.2163], ["Si", 0.6667, 0.3333, 0.2163], ["Si", 0.8333, 0.6667, 0.2163], ["Si", 0.8333, 0.1667, 0.2163], ["C", 0.1667, 0.6667, 0.2299], ["C", 0.3333, 0.0, 0.2299], ["C", 0.1667, 0.1667, 0.2299], ["C", 0.3333, 0.5, 0.2299], ["C", 0.5, 0.8333, 0.2299], ["C", 0.5, 0.3333, 0.2299], ["C", 0.6667, 0.6667, 0.2299], ["C", 0.8333, 0.0, 0.2299], ["C", 0.6667, 0.1667, 0.2299], ["C", 0.8333, 0.5, 0.2299], ["C", 0.0, 0.8333, 0.2299], ["C", 0.0, 0.3333, 0.2299], ["H", 0.1667, 0.6667, 0.2529], ["H", 0.3333, 0.0, 0.2529], ["H", 0.1667, 0.1667, 0.2529], ["H", 0.3333, 0.5, 0.2529], ["H", 0.5, 0.8333, 0.2529], ["H", 0.5, 0.3333, 0.2529], ["H", 0.6667, 0.6667, 0.2529], ["H", 0.8333, 0.0, 0.2529], ["H", 0.6667, 0.1667, 0.2529], ["H", 0.8333, 0.5, 0.2529], ["H", 0.0, 0.8333, 0.2529], ["H", 0.0, 0.3333, 0.2529], ["N", 0.1855, 0.8368, 0.6271], ["Si", 0.6949, 0.0187, 0.7384], ["N", 0.2616, 0.277, 0.9159], ["O", 0.0485, 0.9096, 0.9247], ["O", 0.2253, 0.5963, 0.7722], ["O", 0.8031, 0.9651, 0.7279], ["O", 0.8946, 0.3803, 0.8471], ["O", 0.7752, 0.1883, 0.7492], ["N", 0.2347, 0.2305, 0.6611], ["O", 0.6942, 0.1396, 0.9277], ["O", 0.3517, 0.7716, 0.708], ["N", 0.4554, 0.1549, 0.9161], ["N", 0.9539, 0.5449, 0.7634], ["Si", 0.5003, 0.6624, 0.9482], ["O", 0.5572, 0.3608, 0.7994], ["Si", 0.911, 0.9072, 0.9436], ["O", 0.395, 0.379, 0.7602], ["O", 0.6607, 0.8501, 0.6212], ["Si", 0.2615, 0.1285, 0.6862], ["O", 0.3419, 0.5208, 0.6743], ["N", 0.4994, 0.6743, 0.914], ["Si", 0.3223, 0.8226, 0.9505], ["O", 0.887, 0.6034, 0.8595], ["O", 0.8889, 0.1858, 0.6231], ["Si", 0.3255, 0.4046, 0.6488], ["Si", 0.2848, 0.7313, 0.838], ["Si", 0.6517, 0.493, 0.6376], ["O", 0.2078, 0.3858, 0.8684], ["O", 0.7877, 0.6378, 0.6225], ["N", 0.9872, 0.636, 0.9137], ["O", 0.9727, 0.6698, 0.6675], ["Si", 0.8252, 0.555, 0.8922], ["Si", 0.6124, 0.9281, 0.8548], ["O", 0.351, 0.1296, 0.6235], ["Si", 0.3645, 0.6503, 0.7931], ["O", 0.9277, 0.115, 0.6767], ["O", 0.1501, 0.8243, 0.7752], ["Si", 0.3448, 0.6752, 0.6798], ["O", 0.616, 0.1222, 0.7966], ["Si", 0.0904, 0.6743, 0.6455], ["N", 0.7339, 0.3653, 0.8952], ["Si", 0.2802, 0.9847, 0.7701], ["O", 0.8695, 0.1826, 0.9667], ["Si", 0.6664, 0.2246, 0.7306], ["O", 0.483, 0.5966, 0.7893], ["O", 0.1044, 0.0172, 0.7007], ["Ti", 0.9162, 0.9715, 0.6984], ["Si", 0.7375, 0.2673, 0.8634], ["N", 0.1085, 0.6514, 0.8178], ["Si", 0.8727, 0.5296, 0.7344], ["O", 0.3424, 0.3692, 0.8209], ["Si", 0.3871, 0.2444, 0.7431], ["O", 0.4635, 0.9604, 0.9645], ["O", 0.0001, 0.0237, 0.9685], ["Si", 0.1296, 0.2609, 0.8932], ["O", 0.3676, 0.2499, 0.7092], ["O", 0.3716, 0.6847, 0.6204], ["O", 0.6843, 0.8376, 0.8714], ["O", 0.5435, 0.249, 0.7463], ["Si", 0.4495, 0.4266, 0.793], ["O", 0.0264, 0.5032, 0.9662], ["O", 0.3673, 0.0736, 0.7999], ["O", 0.856, 0.6509, 0.7173], ["Si", 0.5997, 0.6708, 0.888], ["Si", 0.4072, 0.9481, 0.7088], ["N", 0.8214, 0.9693, 0.9243], ["Si", 0.3429, 0.9903, 0.641], ["O", 0.6644, 0.3569, 0.6243], ["O", 0.6285, 0.8004, 0.9667], ["N", 0.4868, 0.9766, 0.6258], ["O", 0.0038, 0.0091, 0.6242], ["O", 0.1657, 0.523, 0.9182], ["Si", 0.0021, 0.5594, 0.8462], ["N", 0.4853, 0.4748, 0.6276], ["O", 0.2455, 0.1063, 0.7572], ["Si", 0.1523, 0.6533, 0.9022], ["O", 0.6036, 0.9125, 0.7647], ["Si", 0.3427, 0.469, 0.8475], ["O", 0.6846, 0.5193, 0.6715], ["N", 0.9665, 0.2326, 0.9068], ["N", 0.7258, 0.0989, 0.8679], ["O", 0.7759, 0.3828, 0.7163], ["Si", 0.569, 0.9506, 0.7966], ["Si", 0.1056, 0.6533, 0.7812], ["Ti", 0.2796, 0.1039, 0.9255], ["O", 0.1968, 0.646, 0.6651], ["N", 0.3305, 0.6668, 0.9633], ["Si", 0.3158, 0.3386, 0.9499], ["O", 0.1882, 0.3673, 0.6242], ["Si", 0.5116, 0.8332, 0.6338], ["O", 0.6629, 0.9289, 0.8215], ["Ti", 0.0308, 0.1674, 0.6441], ["O", 0.5943, 0.2351, 0.8432], ["N", 0.1779, 0.3604, 0.9648], ["Ti", 0.8672, 0.0439, 0.8848], ["Si", 0.8434, 0.1394, 0.9332], ["O", 0.0556, 0.1054, 0.8747], ["O", 0.5004, 0.5588, 0.8619], ["N", 0.3168, 0.1895, 0.9638], ["Si", 0.1648, 0.5012, 0.9521], ["O", 0.3536, 0.9636, 0.7406], ["N", 0.8665, 0.734, 0.9595], ["Si", 0.6329, 0.251, 0.9248], ["O", 0.7271, 0.6322, 0.8971], ["O", 0.5013, 0.7992, 0.6672], ["Si", 0.0162, 0.753, 0.9409], ["O", 0.8231, 0.8045, 0.6784], ["O", 0.4356, 0.8456, 0.8578], ["Si", 0.8336, 0.6609, 0.6827], ["O", 0.2871, 0.8046, 0.9164], ["N", 0.1614, 0.6458, 0.8669], ["O", 0.3134, 0.5869, 0.8286], ["N", 0.4735, 0.4986, 0.962], ["N", 0.3419, 0.0159, 0.6783], ["O", 0.6626, 0.3289, 0.9583], ["N", 0.1666, 0.8149, 0.9634], ["Si", 0.5324, 0.2016, 0.8103], ["N", 0.5935, 0.0564, 0.7129], ["O", 0.0121, 0.5383, 0.623], ["N", 0.3953, 0.8169, 0.8035]]}, "structure_after_r2scan": {"lattice_angstrom": [[9.228, 5.328, 0.0], [-9.228, 5.328, 0.0], [0.0, 0.0, 46.557]], "sites_fractional": [["Si", 0.0027, 0.5065, 0.5883], ["Si", 0.1695, 0.8321, 0.5895], ["Si", 0.001, 0.9989, 0.589], ["Si", 0.171, 0.34, 0.5883], ["Si", 0.3395, 0.6694, 0.586], ["Si", 0.3372, 0.1597, 0.5892], ["Si", 0.494, 0.4941, 0.5895], ["Si", 0.6696, 0.8365, 0.5864], ["Si", 0.5006, 0.9987, 0.5884], ["Si", 0.668, 0.3344, 0.589], ["Si", 0.8257, 0.6616, 0.5882], ["Si", 0.8437, 0.1702, 0.5896], ["C", 0.1704, 0.6683, 0.5747], ["C", 0.3336, 0.9966, 0.5743], ["C", 0.1706, 0.1684, 0.5768], ["C", 0.335, 0.5001, 0.5744], ["C", 0.5038, 0.8368, 0.573], ["C", 0.4996, 0.3306, 0.5754], ["C", 0.6619, 0.6643, 0.575], ["C", 0.8378, 0.0018, 0.5746], ["C", 0.6712, 0.1677, 0.5773], ["C", 0.8336, 0.4996, 0.5747], ["C", 0.9988, 0.8299, 0.5768], ["C", 0.0043, 0.3392, 0.5754], ["Si", 0.1673, 0.6672, 0.5344], ["Si", 0.3332, 0.9989, 0.5343], ["Si", 0.1677, 0.1671, 0.5352], ["Si", 0.3338, 0.4996, 0.5341], ["Si", 0.5005, 0.8344, 0.5336], ["Si", 0.4997, 0.3327, 0.5348], ["Si", 0.6651, 0.6656, 0.5345], ["Si", 0.8342, 0.0005, 0.5344], ["Si", 0.6676, 0.1668, 0.5353], ["Si", 0.8332, 0.4997, 0.5345], ["Si", 0.9995, 0.8324, 0.5352], ["Si", 0.0008, 0.3346, 0.5347], ["C", 0.1667, 0.5, 0.5211], ["C", 0.3333, 0.8333, 0.5211], ["C", 0.1667, 1.0, 0.5211], ["C", 0.3333, 0.3333, 0.5211], ["C", 0.5, 0.6667, 0.5211], ["C", 0.5, 0.1667, 0.5211], ["C", 0.6667, 0.5, 0.5211], ["C", 0.8333, 0.8333, 0.5211], ["C", 0.6667, 1.0, 0.5211], ["C", 0.8333, 0.3333, 0.5211], ["C", 0.0, 0.6667, 0.5211], ["C", 0.0, 0.1667, 0.5211], ["Si", 0.1667, 0.5, 0.4805], ["Si", 0.3333, 0.8333, 0.4805], ["Si", 0.1667, 1.0, 0.4805], ["Si", 0.3333, 0.3333, 0.4805], ["Si", 0.5, 0.6667, 0.4805], ["Si", 0.5, 0.1667, 0.4805], ["Si", 0.6667, 0.5, 0.4805], ["Si", 0.8333, 0.8333, 0.4805], ["Si", 0.6667, 1.0, 0.4805], ["Si", 0.8333, 0.3333, 0.4805], ["Si", 0.0, 0.6667, 0.4805], ["Si", 0.0, 0.1667, 0.4805], ["C", 0.1667, 0.6667, 0.4669], ["C", 0.3333, 0.0, 0.4669], ["C", 0.1667, 0.1667, 0.4669], ["C", 0.3333, 0.5, 0.4669], ["C", 0.5, 0.8333, 0.4669], ["C", 0.5, 0.3333, 0.4669], ["C", 0.6667, 0.6667, 0.4669], ["C", 0.8333, 0.0, 0.4669], ["C", 0.6667, 0.1667, 0.4669], ["C", 0.8333, 0.5, 0.4669], ["C", 0.0, 0.8333, 0.4669], ["C", 0.0, 0.3333, 0.4669], ["Si", 0.1667, 0.6667, 0.4264], ["Si", 0.3333, 0.0, 0.4264], ["Si", 0.1667, 0.1667, 0.4264], ["Si", 0.3333, 0.5, 0.4264], ["Si", 0.5, 0.8333, 0.4264], ["Si", 0.5, 0.3333, 0.4264], ["Si", 0.6667, 0.6667, 0.4264], ["Si", 0.8333, 0.0, 0.4264], ["Si", 0.6667, 0.1667, 0.4264], ["Si", 0.8333, 0.5, 0.4264], ["Si", 0.0, 0.8333, 0.4264], ["Si", 0.0, 0.3333, 0.4264], ["C", 1.0, 0.5, 0.413], ["C", 0.1667, 0.8333, 0.413], ["C", 0.0, 0.0, 0.413], ["C", 0.1667, 0.3333, 0.413], ["C", 0.3333, 0.6667, 0.413], ["C", 0.3333, 0.1667, 0.413], ["C", 0.5, 0.5, 0.413], ["C", 0.6667, 0.8333, 0.413], ["C", 0.5, 1.0, 0.413], ["C", 0.6667, 0.3333, 0.413], ["C", 0.8333, 0.6667, 0.413], ["C", 0.8333, 0.1667, 0.413], ["Si", 1.0, 0.5, 0.3723], ["Si", 0.1667, 0.8333, 0.3723], ["Si", 0.0, 0.0, 0.3723], ["Si", 0.1667, 0.3333, 0.3723], ["Si", 0.3333, 0.6667, 0.3723], ["Si", 0.3333, 0.1667, 0.3723], ["Si", 0.5, 0.5, 0.3723], ["Si", 0.6667, 0.8333, 0.3723], ["Si", 0.5, 1.0, 0.3723], ["Si", 0.6667, 0.3333, 0.3723], ["Si", 0.8333, 0.6667, 0.3723], ["Si", 0.8333, 0.1667, 0.3723], ["C", 0.1667, 0.6667, 0.3587], ["C", 0.3333, 0.0, 0.3587], ["C", 0.1667, 0.1667, 0.3587], ["C", 0.3333, 0.5, 0.3587], ["C", 0.5, 0.8333, 0.3587], ["C", 0.5, 0.3333, 0.3587], ["C", 0.6667, 0.6667, 0.3587], ["C", 0.8333, 0.0, 0.3587], ["C", 0.6667, 0.1667, 0.3587], ["C", 0.8333, 0.5, 0.3587], ["C", 0.0, 0.8333, 0.3587], ["C", 0.0, 0.3333, 0.3587], ["H", 0.1667, 0.6667, 0.3358], ["H", 0.3333, 0.0, 0.3358], ["H", 0.1667, 0.1667, 0.3358], ["H", 0.3333, 0.5, 0.3358], ["H", 0.5, 0.8333, 0.3358], ["H", 0.5, 0.3333, 0.3358], ["H", 0.6667, 0.6667, 0.3358], ["H", 0.8333, 0.0, 0.3358], ["H", 0.6667, 0.1667, 0.3358], ["H", 0.8333, 0.5, 0.3358], ["H", 0.0, 0.8333, 0.3358], ["H", 0.0, 0.3333, 0.3358], ["Si", 0.9994, 0.4984, 0.0013], ["Si", 0.1625, 0.8309, 0.0007], ["Si", 0.9997, 0.0038, 0.0026], ["Si", 0.1639, 0.3343, 0.0019], ["Si", 0.3313, 0.6646, 0.0027], ["Si", 0.3294, 0.1676, 0.9996], ["Si", 0.4961, 0.4967, 0.9995], ["Si", 0.6576, 0.8263, 0.0013], ["Si", 0.4925, 0.9933, 0.9996], ["Si", 0.6626, 0.3301, 0.9944], ["Si", 0.8353, 0.6772, 0.9968], ["Si", 0.8352, 0.1656, 0.0003], ["C", 0.1646, 0.6659, 0.0148], ["C", 0.3302, 0.9998, 0.013], ["C", 0.1653, 0.1689, 0.0149], ["C", 0.333, 0.4999, 0.0151], ["C", 0.4964, 0.8324, 0.0148], ["C", 0.5011, 0.3323, 0.0121], ["C", 0.6655, 0.6637, 0.0129], ["C", 0.8269, 0.9955, 0.0139], ["C", 0.6635, 0.1646, 0.0104], ["C", 0.8301, 0.5015, 0.0094], ["C", 0.9992, 0.8346, 0.0139], ["C", 0.9967, 0.3324, 0.015], ["Si", 0.1664, 0.6665, 0.0547], ["Si", 0.3327, 0.0003, 0.0538], ["Si", 0.1668, 0.1674, 0.0547], ["Si", 0.3336, 0.5, 0.0548], ["Si", 0.4994, 0.8333, 0.0547], ["Si", 0.501, 0.3334, 0.0531], ["Si", 0.6669, 0.6655, 0.0536], ["Si", 0.8316, 0.9989, 0.0543], ["Si", 0.6656, 0.1665, 0.0528], ["Si", 0.8317, 0.5002, 0.0526], ["Si", 0.9998, 0.833, 0.0542], ["Si", 0.9996, 0.3331, 0.0547], ["C", 0.1667, 0.5, 0.0675], ["C", 0.3333, 0.8333, 0.0675], ["C", 0.1667, 1.0, 0.0675], ["C", 0.3333, 0.3333, 0.0675], ["C", 0.5, 0.6667, 0.0675], ["C", 0.5, 0.1667, 0.0675], ["C", 0.6667, 0.5, 0.0675], ["C", 0.8333, 0.8333, 0.0675], ["C", 0.6667, 1.0, 0.0675], ["C", 0.8333, 0.3333, 0.0675], ["C", 0.0, 0.6667, 0.0675], ["C", 0.0, 0.1667, 0.0675], ["Si", 0.1667, 0.5, 0.1082], ["Si", 0.3333, 0.8333, 0.1082], ["Si", 0.1667, 1.0, 0.1082], ["Si", 0.3333, 0.3333, 0.1082], ["Si", 0.5, 0.6667, 0.1082], ["Si", 0.5, 0.1667, 0.1082], ["Si", 0.6667, 0.5, 0.1082], ["Si", 0.8333, 0.8333, 0.1082], ["Si", 0.6667, 1.0, 0.1082], ["Si", 0.8333, 0.3333, 0.1082], ["Si", 0.0, 0.6667, 0.1082], ["Si", 0.0, 0.1667, 0.1082], ["C", 0.1667, 0.6667, 0.1217], ["C", 0.3333, 0.0, 0.1217], ["C", 0.1667, 0.1667, 0.1217], ["C", 0.3333, 0.5, 0.1217], ["C", 0.5, 0.8333, 0.1217], ["C", 0.5, 0.3333, 0.1217], ["C", 0.6667, 0.6667, 0.1217], ["C", 0.8333, 0.0, 0.1217], ["C", 0.6667, 0.1667, 0.1217], ["C", 0.8333, 0.5, 0.1217], ["C", 0.0, 0.8333, 0.1217], ["C", 0.0, 0.3333, 0.1217], ["Si", 0.1667, 0.6667, 0.1623], ["Si", 0.3333, 0.0, 0.1623], ["Si", 0.1667, 0.1667, 0.1623], ["Si", 0.3333, 0.5, 0.1623], ["Si", 0.5, 0.8333, 0.1623], ["Si", 0.5, 0.3333, 0.1623], ["Si", 0.6667, 0.6667, 0.1623], ["Si", 0.8333, 0.0, 0.1623], ["Si", 0.6667, 0.1667, 0.1623], ["Si", 0.8333, 0.5, 0.1623], ["Si", 0.0, 0.8333, 0.1623], ["Si", 0.0, 0.3333, 0.1623], ["C", 1.0, 0.5, 0.1756], ["C", 0.1667, 0.8333, 0.1756], ["C", 0.0, 0.0, 0.1756], ["C", 0.1667, 0.3333, 0.1756], ["C", 0.3333, 0.6667, 0.1756], ["C", 0.3333, 0.1667, 0.1756], ["C", 0.5, 0.5, 0.1756], ["C", 0.6667, 0.8333, 0.1756], ["C", 0.5, 1.0, 0.1756], ["C", 0.6667, 0.3333, 0.1756], ["C", 0.8333, 0.6667, 0.1756], ["C", 0.8333, 0.1667, 0.1756], ["Si", 1.0, 0.5, 0.2163], ["Si", 0.1667, 0.8333, 0.2163], ["Si", 0.0, 0.0, 0.2163], ["Si", 0.1667, 0.3333, 0.2163], ["Si", 0.3333, 0.6667, 0.2163], ["Si", 0.3333, 0.1667, 0.2163], ["Si", 0.5, 0.5, 0.2163], ["Si", 0.6667, 0.8333, 0.2163], ["Si", 0.5, 1.0, 0.2163], ["Si", 0.6667, 0.3333, 0.2163], ["Si", 0.8333, 0.6667, 0.2163], ["Si", 0.8333, 0.1667, 0.2163], ["C", 0.1667, 0.6667, 0.2299], ["C", 0.3333, 0.0, 0.2299], ["C", 0.1667, 0.1667, 0.2299], ["C", 0.3333, 0.5, 0.2299], ["C", 0.5, 0.8333, 0.2299], ["C", 0.5, 0.3333, 0.2299], ["C", 0.6667, 0.6667, 0.2299], ["C", 0.8333, 0.0, 0.2299], ["C", 0.6667, 0.1667, 0.2299], ["C", 0.8333, 0.5, 0.2299], ["C", 0.0, 0.8333, 0.2299], ["C", 0.0, 0.3333, 0.2299], ["H", 0.1667, 0.6667, 0.2529], ["H", 0.3333, 0.0, 0.2529], ["H", 0.1667, 0.1667, 0.2529], ["H", 0.3333, 0.5, 0.2529], ["H", 0.5, 0.8333, 0.2529], ["H", 0.5, 0.3333, 0.2529], ["H", 0.6667, 0.6667, 0.2529], ["H", 0.8333, 0.0, 0.2529], ["H", 0.6667, 0.1667, 0.2529], ["H", 0.8333, 0.5, 0.2529], ["H", 0.0, 0.8333, 0.2529], ["H", 0.0, 0.3333, 0.2529], ["N", 0.1836, 0.8336, 0.627], ["Si", 0.6912, 0.0069, 0.7394], ["N", 0.2599, 0.2683, 0.9162], ["O", 0.0426, 0.9003, 0.9241], ["O", 0.22, 0.5792, 0.7727], ["O", 0.8039, 0.9578, 0.7293], ["O", 0.8875, 0.367, 0.848], ["O", 0.7694, 0.1764, 0.75], ["N", 0.2303, 0.2248, 0.6619], ["O", 0.6896, 0.1314, 0.9286], ["O", 0.3476, 0.7589, 0.7086], ["N", 0.4496, 0.1403, 0.9173], ["N", 0.9481, 0.5271, 0.7638], ["Si", 0.4978, 0.657, 0.9482], ["O", 0.5525, 0.3457, 0.8], ["Si", 0.9075, 0.8994, 0.9436], ["O", 0.3879, 0.3626, 0.7613], ["O", 0.6596, 0.8491, 0.6214], ["Si", 0.2567, 0.1195, 0.6867], ["O", 0.3375, 0.5138, 0.6744], ["N", 0.4926, 0.6639, 0.914], ["Si", 0.3194, 0.8175, 0.9502], ["O", 0.882, 0.592, 0.86], ["O", 0.8876, 0.1831, 0.6234], ["Si", 0.3236, 0.3977, 0.6491], ["Si", 0.2783, 0.7159, 0.8383], ["Si", 0.6505, 0.4883, 0.6377], ["O", 0.2036, 0.3752, 0.8688], ["O", 0.7845, 0.6337, 0.6226], ["N", 0.9821, 0.6261, 0.9139], ["O", 0.9715, 0.668, 0.6674], ["Si", 0.8196, 0.5435, 0.8925], ["Si", 0.6058, 0.9158, 0.8557], ["O", 0.3493, 0.1268, 0.6236], ["Si", 0.3589, 0.6339, 0.7936], ["O", 0.9226, 0.1028, 0.6769], ["O", 0.1441, 0.8068, 0.7756], ["Si", 0.3416, 0.6679, 0.6798], ["O", 0.6085, 0.106, 0.797], ["Si", 0.0888, 0.6717, 0.6453], ["N", 0.7272, 0.3537, 0.8957], ["Si", 0.2721, 0.9681, 0.7706], ["O", 0.8707, 0.1769, 0.9665], ["Si", 0.6582, 0.2094, 0.7315], ["O", 0.4789, 0.5817, 0.7901], ["O", 0.0993, 0.0064, 0.7008], ["Ti", 0.9114, 0.9615, 0.699], ["Si", 0.7308, 0.2538, 0.8642], ["N", 0.1025, 0.6346, 0.8182], ["Si", 0.8668, 0.5141, 0.735], ["O", 0.3379, 0.3539, 0.8217], ["Si", 0.3786, 0.2277, 0.7441], ["O", 0.4588, 0.9538, 0.9648], ["O", 0.0012, 0.0166, 0.9681], ["Si", 0.1261, 0.2509, 0.8936], ["O", 0.361, 0.2379, 0.7102], ["O", 0.372, 0.6816, 0.6205], ["O", 0.6799, 0.8256, 0.872], ["O", 0.534, 0.2307, 0.7474], ["Si", 0.4449, 0.4116, 0.7937], ["O", 0.026, 0.4991, 0.9665], ["O", 0.3602, 0.0578, 0.8004], ["O", 0.8566, 0.6382, 0.7174], ["Si", 0.5942, 0.6589, 0.8883], ["Si", 0.4015, 0.9355, 0.7093], ["N", 0.8163, 0.9605, 0.9248], ["Si", 0.3407, 0.9865, 0.641], ["O", 0.6636, 0.3535, 0.6241], ["O", 0.6245, 0.7945, 0.9668], ["N", 0.484, 0.9726, 0.6259], ["O", 0.0035, 0.0063, 0.6243], ["O", 0.1592, 0.5114, 0.9184], ["Si", 0.9959, 0.546, 0.8466], ["N", 0.4835, 0.4697, 0.628], ["O", 0.2363, 0.0895, 0.7578], ["Si", 0.1467, 0.6421, 0.9024], ["O", 0.6013, 0.8987, 0.7655], ["Si", 0.3384, 0.4554, 0.8478], ["O", 0.6839, 0.5095, 0.6716], ["N", 0.9625, 0.2209, 0.9068], ["N", 0.7195, 0.0857, 0.8691], ["O", 0.7641, 0.3683, 0.7171], ["Si", 0.5631, 0.9349, 0.7973], ["Si", 0.0997, 0.6359, 0.7816], ["Ti", 0.2755, 0.0961, 0.9262], ["O", 0.1956, 0.6433, 0.6649], ["N", 0.3277, 0.662, 0.9633], ["Si", 0.3152, 0.3342, 0.95], ["O", 0.1866, 0.3611, 0.6245], ["Si", 0.5101, 0.8306, 0.634], ["O", 0.6575, 0.9171, 0.8225], ["Ti", 0.0264, 0.1614, 0.6445], ["O", 0.5866, 0.2182, 0.8439], ["N", 0.1771, 0.3558, 0.9649], ["Ti", 0.8647, 0.0325, 0.8848], ["Si", 0.8381, 0.13, 0.9332], ["O", 0.0528, 0.0948, 0.8751], ["O", 0.4963, 0.5463, 0.8623], ["N", 0.3165, 0.1857, 0.9639], ["Si", 0.1629, 0.4953, 0.9523], ["O", 0.3435, 0.9482, 0.7406], ["N", 0.8648, 0.7281, 0.9598], ["Si", 0.6282, 0.2422, 0.9255], ["O", 0.7209, 0.62, 0.8977], ["O", 0.4975, 0.794, 0.6673], ["Si", 0.0128, 0.7459, 0.9407], ["O", 0.8135, 0.7919, 0.6798], ["O", 0.4288, 0.8322, 0.8581], ["Si", 0.8309, 0.6518, 0.6833], ["O", 0.2809, 0.7938, 0.9164], ["N", 0.1553, 0.6336, 0.8672], ["O", 0.3072, 0.5711, 0.829], ["N", 0.4716, 0.4945, 0.9623], ["N", 0.3384, 0.0079, 0.6784], ["O", 0.6586, 0.3229, 0.9587], ["N", 0.165, 0.8123, 0.9633], ["Si", 0.5256, 0.1851, 0.8109], ["N", 0.5872, 0.0421, 0.714], ["O", 0.009, 0.536, 0.623], ["N", 0.3906, 0.8001, 0.8038]]}, "definitions": "The barrier for holes is the channel's valence edge less the insulator's, and that for electrons is the insulator's conduction edge less the channel's. By our own rule, the glass's valence edge passes over one filled level for every 20 anions, which in oxides usually puts it 0.2 to 0.7 eV under the highest, and with nitrogen can put it further. Its conduction edge passes over up to as many empty levels that are spread over fewer than ten atoms.", "run_times": ["r²SCAN and HSE06 on the channel's crystal (8 atoms): 8 s on 16 vCPUs (Intel Xeon).", "melt, quench and vibrations of the glass with PET-MAD, 6 runs (115 atoms): 1,601 to 1,998 s each on 4 vCPUs (Intel Xeon).", "r²SCAN relaxation of the glass in the DFT code, 6 runs (115 atoms): 264 to 386 s each on 16 vCPUs (Intel Xeon).", "levels of the glass in the DFT code, once with HSE06 and twice with dielectric-dependent PBE0, 6 runs (115 atoms): 275 to 444 s each on 16 vCPUs (Intel Xeon).", "melt and quench of the insulator on the channel with PET-MAD, 10 runs (288 atoms): 692 to 4,522 s each on 16 vCPUs (AMD EPYC, Intel Xeon).", "r²SCAN relaxation of the stack in the DFT code, 10 runs (384 atoms): 198 to 765 s each on 16 vCPUs (Intel Xeon)."]}